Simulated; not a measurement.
{"formula": "Pt4GeSi3", "space_group": "Pm", "property": "band gap", "method": {"name": "HSE06, without phonons or spin–orbit coupling", "program": "dft", "known_error": "In our tests HSE06 closed several narrow gaps, of up to 0.3 eV, and an optical one of 0.75 eV. A zero can also be false where the real crystal has a lower symmetry."}, "values": {"band_gap_eV": 0.0, "band_gap_with_spin_orbit_eV": null}, "structure": {"cell": {"a": 5.665, "b": 3.627, "c": 6.008, "beta": 90.14}, "sites": [["Pt", "1a", 0, 0, 0], ["Pt", "1a", 0.4933, 0, 0.8995], ["Pt", "1b", 0.0166, 0.5, 0.4003], ["Pt", "1b", 0.5035, 0.5, 0.5235], ["Ge", "1a", 0.6855, 0, 0.2916], ["Si", "1a", 0.1851, 0, 0.6217], ["Si", "1b", 0.3231, 0.5, 0.1217], ["Si", "1b", 0.8233, 0.5, 0.7856]], "relaxed_in": "r²SCAN", "starting_structure": "a calculated one from the Open Quantum Materials Database"}, "ground_state": {"method": "r²SCAN", "program": "dft", "energy_above_hull_meV_per_atom": 11, "band_gap_eV": 0.0, "band_gap_with_spin_orbit_eV": 0.0, "magnetic_order": "none"}, "notes_on_the_results": {"notes": ["HSE06 with spin–orbit coupling wasn't run, since so plain a metal would have no gap with it either."]}, "run_times": {"this_property": ["HSE06 single point with band energies (8 atoms, 128 k-points, bands at 6 k-points): 17 s on 16 vCPUs (AMD EPYC)."]}}